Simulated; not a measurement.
{"formula": "Zr2PbC", "space_group": "P6_3/mmc", "property": "Bader charges", "method": {"name": "r²SCAN, with Bader's analysis of the density", "program": "our DFT code", "known_error": "In our tests on over 100 crystals, our DFT code's and VASP's mean charges of an element differed by 0.01 e in the median, and by about 0.3 e at most, in perchlorates, where our DFT code's match a calculation with all the electrons."}, "notes": ["A Bader charge is not an oxidation state: in a salt it's usually smaller, and in an alloy it also counts how the atoms share the space.", "Our own script averages the atoms' charges, and gives any maximum of the density on a bond between two like atoms of a non-metal or metalloid to those atoms.", "Electrons between the atoms, as in an electride, count as an atom's unless the density has a maximum there.", "The values leave out spin–orbit coupling."], "values": {"mean_charges_e": {"Zr": 1.6, "Pb": -0.94, "C": -2.25}, "mean_basin_volumes_Å3": {"Zr": 14.5, "Pb": 30.4, "C": 15.3}}, "structure": {"cell": {"a": 3.407, "c": 14.862}, "sites": [["Zr", "4f", "1/3", "2/3", 0.5821], ["Pb", "2c", "1/3", "2/3", 0.25], ["C", "2a", 0, 0, 0]], "relaxed_in": "r²SCAN", "starting_structure": "a calculated one from the Materials Project"}, "ground_state": {"method": "r²SCAN", "program": "our DFT code", "energy_above_hull_meV_per_atom": 0, "magnetic_order": "none"}, "run_times": {"this_property": ["Our DFT code, r²SCAN single point with Bader charges (8 atoms, 900 k-points): 16 s on 4 vCPUs (AMD EPYC)."]}}